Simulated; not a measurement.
{"formula": "Ba2Pt5Ga4", "space_group": "Fmmm", "property": "optical response and colour of a metal", "method": {"name": "r²SCAN", "program": "dft", "known_error": "In our tests on 21 metals, its reflectance near 633 nm missed the measured one by 4 percentage points in the median, but by 19 to 28 in copper, TiN and AuAl₂, and in an earlier test by 38 in VN."}, "notes": ["The spectrum is that of independent particles, without local fields or spin–orbit coupling. The free electrons' damping isn't calculated, but taken as 0.1 eV. The transitions between bands are smeared by 0.1 eV, and their lifetimes, which would smooth peaks and dips, are left out.", "The lowest plasmon is taken as the first energy at which ε₁ rises through zero with an ε₂ under 2, or under 5 if that zero is sharp. The strongest peak of energy loss can lie far higher. Over 8 eV ε₁ often grazes zero, so the plasmon can be many eV wide, and another zero could have counted. Its energy hasn't been tested against measurement."], "structure": {"cell": {"a": 5.769, "b": 10.268, "c": 15.328}, "sites": [["Ba", "8i", 0, 0, 0.368], ["Pt", "4a", 0, 0, 0], ["Pt", "8e", 0.25, 0.25, 0], ["Pt", "8f", 0.25, 0.25, 0.25], ["Ga", "16m", 0, 0.1655, 0.1266]], "relaxed_in": "r²SCAN", "starting_structure": "a calculated one from the Alexandria database"}, "values": {"unscreened_plasma_energy_of_free_electrons_eV": 3.1, "least_unscreened_plasma_energy_over_polarisations_eV": 2.11, "polarisation_of_plasmon_and_onset": "along c", "lowest_plasmon_eV": 11.74, "interband_onset_eV": null, "reflectance_percent": {"450 nm": 44, "550 nm": 56, "633 nm": 60, "650 nm": 60}, "permittivity_at_633_nm": {"ε1": -6.3, "ε2": 11}, "interband_ε2": {"0.5 eV": 103, "0.75 eV": 70, "1 eV": 48, "1.25 eV": 27, "1.5 eV": 20, "2 eV": 11, "3 eV": 6.9, "5 eV": 6.6}, "plasmonic_quality_−ε1/ε2_at_633_nm": 0.56, "colour_CIELAB": {"L*": 80, "a*": -1, "b*": 12, "C*": 12}, "sunlight_absorbed_by_an_opaque_piece_percent": 40, "daylight_through_a_10_nm_film_percent": 38, "width_of_hyperbolic_range_eV": 0.0, "absorption_of_a_small_sphere_in_water_um2_per_um3": {"400 to 700 nm": 26, "700 to 1350 nm": 4.8}, "mean_interband_ε2_from_800_to_2500_nm": 50}, "ground_state": {"method": "r²SCAN", "program": "dft", "energy_above_hull_meV_per_atom": 25, "magnetic_order": "none"}, "notes_on_the_results": {"notes": ["A reflectance is a flat surface's at normal incidence, and the colour is that of its mirror reflection in daylight. They and ε are means over polarisations. The film is free-standing, and the sunlight is AM1.5G. The sphere is far smaller than the wavelength, and a value for a range is a mean over photon energy.", "The crystal is so anisotropic that the film is calculated from the whole tensor of ε, and not from its mean. The film's value is the daylight that passes through flat grains which are much wider than the wavelength, averaged over all their orientations, for unpolarised light that falls face on. A single crystal 10 nm thick would pass 35 to 43%, depending on its orientation. A film whose grains are far smaller than its thickness would pass 38%, by Bruggeman's effective medium. We haven't tested either model of the grains against a measured film, and grains of a size between them can give a value outside both.", "The free electrons' plasma energy is 3.10 eV (2.9 along a, 2.1 along b and 4.0 along c). The plasmon is given for light polarised along c, where the crystal conducts best. That polarisation's ε₁ first rises through zero at 0.29 eV, but with an ε₂ of 210 that is too damped to count as a plasmon. The lowest zero that is sharp, or has little loss, is the plasmon at 11.74 eV.", "Up to 8 eV, the mean ε₂ of the transitions between bands has local peaks of 104 at 0.5 eV and 8.5 at 3.6 eV. For light polarised along c, the ε₂ of the transitions between bands is already over 1 at 0.3 eV, the lowest energy that is looked at, so no onset is given. A clear window, in which it stays under 1 just above the plasmon, is looked for only where the plasmon lies under 5 eV.", "At 633 nm, by axis, ε is 1.5 + 14i along a, −1.8 + 12i along b and −19 + 7.9i along c. Depending on the polarisation, it reflects 46% along a, 49% along b and 84% along c, a contrast of 39 points by the unrounded values.", "Between 0.5 and 5 eV, a small sphere of it in water absorbs with its most prominent peak at 2.80 eV, where its cross-section for each volume is 45 μm² per μm³ and ε is −3.7 + 3.6i for the polarisation that absorbs most. By 5 eV that cross-section has risen further, to 59. The sphere's plasmon needs ε₁ near −3.5 and a small ε₂.", "From 5.12 eV to 7.20 eV, ε₁ is negative for one polarisation and positive for another, and that is the widest of several such stretches. But to count as hyperbolic it has to be larger in size than ε₂ in both, and no such range is 0.05 eV wide. Within that stretch it comes nearest at 6.44 eV, where ε is 0.28 + 5.3i along a, 1.1 + 6.1i along b and −0.89 + 5.1i along c."]}, "run_times": {"this_property": ["r²SCAN single point with independent-particle optics (11 atoms, 240 k-points, 120-point k-mesh for the optics, 183 bands, k·p interpolation between the k-points): 2.5 min on 4 vCPUs (AMD EPYC)."]}}